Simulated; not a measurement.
{"formula": "K3YU2Te6", "space_group": "C2/m", "property": "effective masses", "method": {"name": "r²SCAN+rVV10 without spin–orbit coupling or phonons, as the bare bands' conductivity masses, averaged over each edge's carriers at 300 K", "program": "The DFT code and BoltzTraP2 26.3.1", "known_error": "We have no test on magnets or on bands as narrow as its holes', whose masses depend strongly on the functional, and whose real carriers often hop as small polarons."}, "notes": ["A carrier's mass is the harmonic mean over directions.", "The distance to the next band is the least at one k-point, among the states within 0.1 eV of the edge.", "A density-of-states mass is that of one band with both spins which would hold as many carriers.", "The moments are held in their order, which a real crystal may have lost at 300 K. Another order, even of nearly the same energy, can halve or double a heavy mass.", "Values are capped at 50 mₑ. A heavier mass is only rough, and the interpolation's noise can make it far too light.", "In reality an actinide's 5f bands are much changed by spin–orbit coupling and by correlation, which are left out, so the figures for any edge that is made of them are only a rough guide.", "Coordinates of k are in the reciprocal axes of the conventional cell.", "The remaining notes are on the crystal's structure and ground state.", "A partly filled 5f shell has several states in r²SCAN, and a calculation can end in one that is up to 0.1 eV per atom above the lowest, with another gap and another ranking of the magnetic orders.", "The ground state's moments on uranium are the spins alone, without the orbital moments that spin–orbit coupling brings. The real moments on uranium, and their order, may be quite different, or they may vanish.", "The ground state's two gaps alone don't show whether spin–orbit coupling has inverted the bands.", "With spin–orbit coupling a gap in r²SCAN+rVV10 is usually too narrow, unless the bands are inverted, so it needn't be nearer the real one than the gap without.", "r²SCAN+rVV10 can choose the wrong magnetic order, or give one to a crystal that really has none."], "caution": "Some of these results are doubtful; see the notes after them.", "structure": {"cell": {"a": 7.889, "b": 13.664, "c": 8.522, "beta": 107.98}, "sites": [["K", "2a", 0, 0, 0], ["K", "4g", 0, 0.3312, 0], ["Y", "2d", 0, 0.5, 0.5], ["U", "4h", 0, 0.1664, 0.5], ["Te", "4i", 0.2462, 0, 0.7166], ["Te", "8j", 0.235, 0.3369, 0.7159]], "relaxed_in": "r²SCAN+rVV10", "starting_structure": "a calculated one from the Alexandria database"}, "values": {"electron_mass_mₑ": 0.42, "electron_masses_by_direction_mₑ": {"along a": 0.35, "along b": 0.35, "normal to the ab plane": 0.7}, "electron_density_of_states_mass_mₑ": 0.75, "effective_density_of_conduction_states_at_300_K_per_cm3": 1.6e+19, "conduction_bottom_at": "zone-boundary point k = (0, 1, 0)", "distance_to_the_next_conduction_band_of_its_spin_eV": 0.23, "distance_to_the_conduction_bottom_of_the_other_spin_eV": 0.31, "hole_mass_mₑ": 6.8, "hole_masses_by_direction_mₑ": {"along a": 4.5, "along b": 4.7, "normal to the ab plane": "over 50"}, "hole_density_of_states_mass_mₑ": 8.8, "effective_density_of_valence_states_at_300_K_per_cm3": 6.6e+20, "valence_top_at": "near k = (0.6, 0, −0.31)", "distance_to_the_next_valence_band_of_its_spin_eV": 0.0, "distance_to_the_valence_top_of_the_other_spin_eV": 1.42}, "ground_state": {"method": "r²SCAN+rVV10", "program": "dft", "energy_above_hull_meV_per_atom": 2, "magnetic_order": "ferromagnetic", "kind_of_order_is_decided_in_this_method": false}, "notes_on_the_results": {"notes": ["Spin–orbit coupling, which is left out, takes much of r²SCAN+rVV10's gap, so the real masses may be far from these, and even several times lighter.", "Holes, whose edge lies at a point near k = (0.6, 0, −0.31): 4.54 mₑ along a, 4.66 along b and 180 normal to the ab plane, with a harmonic mean of 6.81. Their density-of-states mass, that of one band with both spins which would hold as many carriers as all their valleys do, is 8.82 mₑ. At the edge's own wavevector, the next band of its spin lies 0.03 eV lower. Among the states within 0.1 eV of the edge, that vertical distance falls to zero. The other spin's edge lies about 1.42 eV lower.", "The gap of these bands, 0.32 eV, is well under HSE06's, 1.25, so their edges may be other states than the real ones, or have other shapes.", "The remaining notes are on the crystal's structure and ground state.", "The magnetic order is undecided, since the lowest states are too close to rank with confidence.", "The magnetic order is in doubt, since the runs that ranked the orders may have filled the orbitals differently.", "In r²SCAN+rVV10, a gap as narrow as this crystal's is often half the real one, or less."]}, "run_times": {"this_property": ["r²SCAN+rVV10 single point with band energies, 7 runs (12 atoms, 100 k-points, spin-polarised): from 6.4 min (bands at 253 k-points) to 17 min (bands at 224 k-points) on 16 vCPUs, summing to 67 min.", "BoltzTraP2, band interpolation and Boltzmann transport (12 atoms, 11 bands, 746 irreducible k-points): 33 s on 4 vCPUs (AMD EPYC).", "Together these used 18 vCPU-hours."]}}